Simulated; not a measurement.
{"formula": "BeTe", "space_group": "F-43m", "property": "point defect", "of": {"defect": "F on Te's site"}, "method": {"name": "DD-RSH-CAM supercell at one k-point, with the atoms held where r²SCAN left them after a search in PBEsol, and corrected for its size", "program": "VASP 6.6.1, with our DFT code for the band gap and the permittivities, and pydefect 0.10.1 for the correction", "known_error": "Seventeen donors' levels were 0.19 eV from measured ones on average, but the six deeper than 0.1 eV were 0.4 off and the worst 1.7."}, "notes": ["VASP then ran DD-RSH-CAM on four of the defect's structures and on the perfect cell, with the atoms held. Those are the states that were stable in r²SCAN or might become so, and the hybrid hasn't tested any other charge. The valence-band top is the perfect cell's highest level, moved by r²SCAN's step from its k-point to the true top, and the gap of 2.9 eV is DD-RSH-CAM's by our DFT code. These values leave out spin–orbit coupling, which narrows the ground state's gap by 0.29 eV. DD-RSH-CAM's share of exact exchange falls from 100% at short range to 14% at long range, which is the inverse of the crystal's electronic permittivity, and is half way between at 0.4 Å.", "Only the nearest neighbours are listed, so longer bonds may be left out.", "The remaining notes are on the crystal's structure and ground state.", "The gap in r²SCAN is typically 20 to 30% too narrow, by our tests.", "With spin–orbit coupling a gap in r²SCAN is usually too narrow, so it needn't be nearer the real one than the gap without."], "caution": "Some of these results are doubtful; see the notes after them.", "values": {"host_band_gap_eV": 2.94, "stable_charges": [1, -1, -2], "further_charges_may_be_stable": true, "transition_levels": [{"charges": "+1/-1", "above_valence_band_eV": 2.0, "below_conduction_band_eV": 0.95}, {"charges": "-1/-2", "above_valence_band_eV": 2.18, "below_conduction_band_eV": 0.76}]}, "structure": {"cell": {"a": 5.658}, "sites": [["Be", "4a", 0, 0, 0], ["Te", "4c", 0.25, 0.25, 0.25]], "relaxed_in": "r²SCAN", "starting_structure": "a calculated one from the Materials Project"}, "ground_state": {"method": "r²SCAN", "program": "our DFT code", "energy_above_hull_meV_per_atom": 0, "magnetic_order": "none"}, "notes_on_the_results": {"notes": ["Charges from +1 to −3 were calculated, in a supercell of 54 atoms whose images lie 12.0 Å apart. There, at one mean-value k-point, away from Γ, VASP relaxed 20 defect structures with PBEsol, and then, with r²SCAN, the best at each charge that the defect held. A relaxation stops, often at its first step in the second functional, once it is predicted to gain under 4 meV more in the first or 8 meV in the second, and that gain is counted. One that runs out of steps may have up to 50 meV left. The size correction (after Kumagai and Oba) uses a static permittivity of 8.2.", "As the Fermi level rises through the gap, the defect's charge goes from +1 to −1, then −2. (+1/−1) lies 2.00 eV above the valence-band top and 0.95 eV below the conduction-band bottom. It takes more than one electron at once, but there the charge 0 lies 0.05 eV higher, so near that a negative U isn't shown. (−1/−2) lies 2.18 eV above the valence-band top and 0.76 eV below the conduction-band bottom.", "Counting from the valence-band top, the study from r²SCAN's energies, in HSE06's gap of 2.7 eV, has (+1/0) at 1.80 eV; (0/−1) at 1.81 eV; (−1/−2) at 2.01 eV. That puts (+1/0) 0.89 eV, (0/−1) 0.89 eV and (−1/−2) 0.69 eV below HSE06's conduction-band bottom.", "At a charge of +1, it has 2 Be at 1.63 Å, where Te had 4 Be at 2.45 Å, and lies 1.0 Å off the site. At a charge of −1, it has 2 Be at 1.45 to 1.57 Å, where Te had 4 Be at 2.45 Å, and lies 1.1 Å off the site, and one Be atom has moved 2.6 Å towards the defect's site. At a charge of −2, with one unpaired electron and 79% of the atoms' spin on three Be, it has 2 Be at 1.52 Å, where Te had 4 Be at 2.45 Å, and lies 1.1 Å off the site, and one Be atom has moved 2.7 Å towards the defect's site.", "At a charge of −1, DD-RSH-CAM leaves a force of 0.9 eV/Å, net of any in the perfect cell, on an atom, so that state might gain up to some tenths of an eV by relaxing."]}, "run_times": {"this_property": ["Our DFT code, r²SCAN DFPT permittivity and Born charges with their ground state (2 atoms, 6×6×6 k-mesh, 6×6×6 k-mesh for the density and further k-points of its own for the field's response): 8 s on 4 vCPUs (AMD EPYC).", "Our DFT code, RPA@r²SCAN dielectric matrix at one q-point with its ground state (2 atoms, 2×2×2 k-mesh, 407 empty bands, 150 eV screening cutoff): 3 s on 4 vCPUs (AMD EPYC).", "Our DFT code, DD-RSH-CAM single point (2 atoms, 6×6×6 k-mesh): 4 s on 16 vCPUs (AMD EPYC).", "Our DFT code, r²SCAN single point (2 atoms, 6×6×6 k-mesh): 3 s on 4 vCPUs (Intel Xeon).", "Our DFT code, HSE06 single point (2 atoms, 6×6×6 k-mesh): 4 s on 16 vCPUs (Intel Xeon).", "Our DFT code, r²SCAN single point with band energies (2 atoms, 7×7×7 k-mesh, bands at 4 k-points): 6 s on 4 vCPUs (Intel Xeon).", "Our DFT code, r²SCAN DFPT Γ-point phonons, permittivity and Born charges with their ground state (2 atoms, 6×6×6 k-mesh, 6×6×6 k-mesh for the density and further k-points of its own for the field's response): 9 s on 4 vCPUs (Intel Xeon).", "pydefect, finite-size charge corrections, 24 runs: 2 s each on 4 vCPUs (AMD EPYC), summing to 48 s.", "Its runs, timed or not, include those on the perfect crystal, and the semilocal search for the defect's structures."]}}